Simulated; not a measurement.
{"step": "CH3CH2OH* → CH2CH2OH* + H*", "covered_by": "Me-amd*, 5 in the cell, or 3.1 a nm²", "abbreviations": {"Me-amd": "N,N'-dimethylacetamidinate, C4H9N2"}, "face": "Ru(0001)", "about": "Part of a network of reactions for the thermal atomic layer deposition of Ru on itself. The slab was cut from the crystal at rev-vdW-DF2's lattice (a = 2.711, c = 4.276 Å), and is 6.4 Å thick, with its lowest 50% of atoms held. In rev-vdW-DF2's tests of this slab with Cl, CO and an adatom, a finer k-mesh than the energies' moved an energy of adsorption by up to 0.01 eV (0.5%), a wider cell (where the site was the same) by 0.01 eV (0.6%), and more held layers by 0.07 eV (3.3%), where the percentages are of those energies' mean size.", "method": "Plane-wave PAW DFT in our DFT code. rev-vdW-DF2 made the structures and vibrations, from starts that learned potentials proposed, and r²SCAN+rVV10, optB88-vdW and RPBE are single points on those structures. optB88-vdW is close kin to rev-vdW-DF2, so their agreement shows little. RPBE has no dispersion, so it binds large fragments too weakly, to the slab and to each other. A star marks what is adsorbed. Energies are electronic, with no zero-point energy unless they say so. PET-MAD ran with D3 dispersion. The slab is Ru100, with its lowest 50 atoms held, in a cell of 1.59 nm² by 25 Å, with a dipole correction. Its k-mesh is 2×2 shifted for structures and 3×3 shifted for energies, which are extrapolated from a Gaussian smearing of 0.2 eV. Each energy had a search for lower electronic states. rev-vdW-DF2's also tested for a magnet, and the other methods have spin only where it found one. In a bond or a structure the slab's atoms are marked (s) and the layer's (l), and z is from the slab's highest atom under the layer alone. Atoms count as bonded within 1.22 times the sum of their covalent radii plus 0.1 Å, and hollows of different stacking aren't told apart. Wavenumbers are with the slab held still, so by the reduced mass the stretch of a bond to one of its atoms is too low, by up to about half where that atom is much the lighter. The layer is held still too, so the stretch of a heavy atom's bond to one of its light atoms can be several times too low. The layer's copies are spectators, and whatever the equation names is added to them. Every structure has that same count, which stay whole on the slab but are arranged anew, and its energy is taken against the layer alone, as its own search arranged it, which needn't be the lowest way. What is added can squeeze the spectators into the rest of a small cell, which can cost more than on a wide face at this coverage. Only a metal atom that is added, bare or in a complex, may bond to spectators, and not if one of its ligands is their like. Any other bond to one counts as another species, and so as another step. Whether such a layer would form, or last at a process's temperature, isn't tested here. Each reactant and product is at its lowest found, in a cell of its own with the whole layer.", "the_layer_alone_in_rev-vdW-DF2": {"copies_by_their_bonds": {"N to 1 Ru (×2)": 3, "N to 1 Ru; N to 2 Ru": 2}}, "search": "The learned potential PET-MAD began 18 scans and 40 guesses with the bonds half made, tried tops in 64 further arrangements of the spectators, and refined the lowest. DFT tried 3 of its lowest paths, and a lower one may exist. Moves between sites, of the spectators too, are taken to be faster than the step.", "known_errors": ["Against 15 barriers of small molecules on Ru, Rh, Ir and NiAl, derived from measurements (three are those of functionals that match molecular beams, one of them RPBE), the mean absolute error was 0.41 eV (46% of the mean size) in rev-vdW-DF2, 0.50 (55%) in r²SCAN+rVV10, 0.35 (39%) in optB88-vdW and 0.16 (18%) in RPBE. On average rev-vdW-DF2 put the 7 from the gas 0.56 eV (77%) too low, the 5 splittings on the surface 0.29 eV (31%) too low and the 3 recombinations 0.28 eV (22%) too high. In rev-vdW-DF2, 29 differences between them of over 0.2 eV (0.87 on average) were 58% off, and 86% had the right sign. So rev-vdW-DF2 missed our pass mark (0.2 eV and 25%, with differences under 50% off and 85% right in sign). RPBE met it. Trends between faces are barely tested. No measured case had a halogen, a precursor or a large ligand, or was on Mo or a silicide.", "That check is of clean faces. Among spectators only two values were checked, water's binding among O on Ru and CO's barrier to burning among O on Rh (with 0.44 of a layer, against the measured 0.5), and the mean absolute error was 0.18 eV (20% of the mean size) in rev-vdW-DF2, 0.33 (37%) in r²SCAN+rVV10, 0.18 (21%) in optB88-vdW and 0.27 (30%) in RPBE. These are too few for a pass.", "A lower arrangement may exist. A fragment that is no step's reactant has seldom had such a start.", "Of 161 random states and tops on covered faces, a search twice as long from another seed found one lower by over 0.1 eV for 29 (18%), by 1.12 eV at most, and only a higher one for 25. It found one for 1 of the 2 that had none.", "In 14 random cases with no spin in the narrower cells, VASP's r²SCAN+rVV10 gave the saddles' heights over their two ends within 0.008 eV of this program's on average (1.0% of their mean size), and 0.04 eV at worst."], "outcome": "The top is a saddle that was converged on DFT's forces, with a negative curvature along its mode. DFT relaxations from its two sides gave the structures before and after it. Those could stop at 0.05 eV/Å, so either may be a shelf and no true minimum.", "top_above_the_reactants_eV": {"covered": {"rev-vdW-DF2": 1.09, "r²SCAN+rVV10": 0.99, "optB88-vdW": 1.19, "RPBE": 1.82, "range": "0.83 eV, 65% of their mean size (0.20 eV without RPBE)"}, "clean": {"rev-vdW-DF2": 0.59, "r²SCAN+rVV10": 0.56, "optB88-vdW": 0.7, "RPBE": 0.87}}, "top_above_the_free_molecule_eV": {"covered": {"rev-vdW-DF2": 0.64, "r²SCAN+rVV10": 0.4, "optB88-vdW": 0.66, "RPBE": 2.6, "range": "2.20 eV, 205% of their mean size (0.26 eV without RPBE)", "signs": "agree"}, "clean": {"rev-vdW-DF2": -0.24, "r²SCAN+rVV10": -0.45, "optB88-vdW": -0.17, "RPBE": 0.84}}, "top_above_the_products_eV": {"covered": {"rev-vdW-DF2": 0.6, "r²SCAN+rVV10": 0.69, "optB88-vdW": 0.55, "RPBE": 0.53, "range": "0.16 eV, 27% of their mean size (0.14 eV without RPBE)"}, "clean": {"rev-vdW-DF2": 0.85, "r²SCAN+rVV10": 0.95, "optB88-vdW": 0.81, "RPBE": 0.74}}, "reaction_energy_eV": {"covered": {"rev-vdW-DF2": 0.49, "r²SCAN+rVV10": 0.29, "optB88-vdW": 0.65, "RPBE": 1.29, "range": "1.00 eV, 147% of their mean size (0.36 eV without RPBE)", "signs": "agree"}, "clean": {"rev-vdW-DF2": -0.26, "r²SCAN+rVV10": -0.38, "optB88-vdW": -0.11, "RPBE": 0.13}}, "rise_of_the_top_from_the_clean_face_eV": {"rev-vdW-DF2": 0.88, "r²SCAN+rVV10": 0.85, "optB88-vdW": 0.83, "RPBE": 1.76, "range": "0.93 eV, 86% of their mean size (0.05 eV without RPBE)", "signs": "agree"}, "rates": {"about": "By transition-state theory, at kT/h over the highest in free energy of the top and the two sides, with no tunnelling, diffusion or count of equivalent paths. Where two fragments meet, a constant is per site, and is to be multiplied by both coverages. The adsorbate's atoms vibrate harmonically on a rigid slab, with imaginary modes and those under 50 cm⁻¹ raised to that, which understates the entropy of what is loosely bound. They leave out the layer's own vibrations and the entropy of its arrangements.", "°C": [200, 300, 400], "forward": {"rev-vdW-DF2_zero_point_change_to_the_top_eV": -0.17, "rev-vdW-DF2_prefactor_over_the_top_at_300_°C_per_s": "2.7e+11", "log10_rate_constant_per_s": {"rev-vdW-DF2": [1.6, 3.3, 4.6], "r²SCAN+rVV10": [2.7, 4.2, 5.3], "optB88-vdW": [0.5, 2.4, 3.8], "RPBE": [-6.2, -3.1, -0.9], "range": [8.9, 7.3, 6.2], "range_without_RPBE": [2.2, 1.8, 1.5]}}, "backward": {"rev-vdW-DF2_zero_point_change_to_the_top_eV": 0.01, "rev-vdW-DF2_prefactor_over_the_top_at_300_°C_per_s": "1.4e+13", "log10_rate_constant_per_s": {"rev-vdW-DF2": [6.6, 7.8, 8.6], "r²SCAN+rVV10": [5.6, 7.0, 7.9], "optB88-vdW": [7.2, 8.3, 9.0], "RPBE": [7.3, 8.4, 9.1], "range": [1.7, 1.4, 1.2], "range_without_RPBE": [1.6, 1.3, 1.1]}}, "from_the_gas": {"about": "Of an ideal gas that is trapped at every collision, and then either leaves or takes this step, on 15 sites a nm². It assumes a free way to where the path begins, which may be a ready hole in the layer, so the real chance may be orders of magnitude lower.", "collisions_per_site_and_s_at_10_Pa": [12000.0, 11000.0, 10000.0], "log10_chance_per_collision_if_the_way_in_is_free": {"rev-vdW-DF2": [-10.4, -9.3, -8.5], "r²SCAN+rVV10": [-7.8, -7.2, -6.7], "optB88-vdW": [-10.6, -9.5, -8.7], "RPBE": [-31.3, -26.6, -23.2], "range": [23.5, 19.4, 16.5], "range_without_RPBE": [2.8, 2.3, 2.0]}}}, "in_rev-vdW-DF2": {"apart": {"CH3CH2OH*": "no bond to the slab", "CH2CH2OH*": "C to 2 Ru", "H*": "H to 3 Ru"}, "along_the_path": {"before": {"eV_against_the_top_on_the_structures_mesh": -0.9, "parting_C1–H4_Å": 1.1, "bonded": "no bond to the slab"}, "top": {"eV_against_the_top_on_the_structures_mesh": 0.0, "parting_C1–H4_Å": 1.5, "bonded": "C to 1 Ru; H to 1 Ru; O to 1 Ru"}, "after": {"eV_against_the_top_on_the_structures_mesh": -0.8, "parting_C1–H4_Å": 2.74, "bonded": "C to 2 Ru; H to 1 Ru; H to 3 Ru; O to 1 Ru"}}, "at_the_top": {"bonds_to_the_slab_Å": {"C1–Ru(s)": [2.33], "H4–Ru(s)": [1.68], "O8–Ru(s)": [2.35]}, "own_bonds_Å": {"C1–H2": 1.1, "C1–H3": 1.11, "C1–C5": 1.51, "C5–H6": 1.11, "C5–H7": 1.11, "C5–O8": 1.45, "O8–H9": 0.99}, "bader_charge_e": -0.25, "bader_charges_e": {"C1": -0.15, "H2": 0.03, "H3": -0.01, "H4": -0.03, "C5": 0.45, "H6": 0.01, "H7": -0.02, "O8": -1.06, "H9": 0.53}, "work_function_eV": {"the_layer_alone": 2.63, "with_it": 2.53}, "wavenumbers_cm-1": "987i 118 138 150 177 223 344 370 465 519 696 875 917 1004 1068 1141 1210 1235 1360 1377 1417 1832 2838 2894 2915 2970 3220", "to_the_nearest_spectators_Å": ["H4–H(l) 2.28", "H2–H(l) 2.32", "H3–H(l) 2.50"], "structure_Å": "C1 0.00 0.00 2.34; H2 1.03 -0.40 2.38; H3 -0.59 -0.63 3.03; H4 -1.12 -0.22 1.37; C5 -0.06 1.43 2.82; H6 -1.00 1.91 2.50; H7 0.02 1.49 3.92; O8 1.04 2.20 2.27; H9 0.72 3.11 2.05; Ru(s) -0.11 -0.22 0.03; Ru(s) 1.22 2.12 -0.08; H(l) -2.47 -1.76 2.36; H(l) 2.38 -2.04 3.30; H(l) -0.19 -2.99 2.30"}}, "notes": ["CH3CH2OH* is bound differently on the clean face (O to 1 Ru), so the two faces' values are of unlike states.", "Some of the clean face's values are from a cell of another width.", "In RPBE the reactant lies above the free molecule at this structure, so barriers and rates from that state mean little there."], "run_times": ["a search for a fragment's layers with the learned potential PET-MAD (220 atoms): 5,787 s on 16 vCPUs (AMD EPYC).", "anneals by molecular dynamics, and relaxations with a learned potential, and not DFT (175 atoms): 136 s on one shared H100.", "relaxations with a learned potential, and not DFT (175 atoms): 3 s on one shared H100.", "rev-vdW-DF2 relaxation of a slab in our DFT code, 4 runs (175 atoms): 212 to 501 s each on 16 vCPUs (AMD EPYC).", "rev-vdW-DF2 single point on a slab in our DFT code, with a search for lower electronic states, 3 runs (175 to 184 atoms): 58 to 1,380 s each on 16 vCPUs (AMD EPYC, Intel Xeon).", "a search for a fragment's poses with the learned potential PET-MAD (109 atoms): 677 s on 16 vCPUs (AMD EPYC).", "a search for a step's saddles with the learned potential PET-MAD, 2 runs (109 to 184 atoms): 1,045 to 3,348 s each on 16 vCPUs (Intel Xeon).", "a search for a fragment's poses among spectators with the learned potential PET-MAD (184 atoms): 1,736 s on 16 vCPUs (Intel Xeon).", "rev-vdW-DF2 search for a saddle and its ends in our DFT code, with the learned potential PET-MAD choosing the steps (184 atoms): 5,456 s on 16 vCPUs (Intel Xeon).", "r²SCAN+rVV10 single point on a slab in our DFT code, with a search for lower electronic states, 2 runs (175 to 184 atoms): 311 to 576 s each on 16 vCPUs (AMD EPYC, Intel Xeon).", "optB88-vdW single point on a slab in our DFT code, with a search for lower electronic states, 2 runs (175 to 184 atoms): 117 to 131 s each on 16 vCPUs (AMD EPYC).", "RPBE single point on a slab in our DFT code, with a search for lower electronic states, 2 runs (175 to 184 atoms): 86 to 111 s each on 16 vCPUs (AMD EPYC).", "rev-vdW-DF2 force constants of an adsorbate by finite differences in our DFT code, 2 runs (184 atoms): 1,212 to 2,385 s each on 16 vCPUs (AMD EPYC, Intel Xeon)."]}